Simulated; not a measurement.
{"formula": "Y2Mg3Ag4", "space_group": "P-3m1", "property": "orbital make-up of the electronic states", "method": {"name": "r²SCAN, with Löwdin's projections of the states", "program": "our DFT code", "known_error": "In our tests on 61 crystals, our DFT code and VASP agreed within 0.05 eV on a centre and 1 point on a share nine times in ten, but another choice of orbitals often changes a share by 10 to 60% of itself, and typically moves a centre by 0.1 eV, or by 0.3 for an early metal's d and 0.7 for a metal's p."}, "notes": ["Our DFT code projects the states on free atoms' orbitals, made orthogonal by Löwdin's method, and our own script averages over energy, so counts and shares are approximate.", "A shell's centre is the mean energy of the middle 80% of its filled states, over all its element's atoms, and its marks are the means around their 10% and 90% points. Its count includes its share of the bonds, so a formally empty shell has one too.", "Energies are from the Fermi level, and states are counted down to −12 eV, or −17 for Y 4d. A shell may have gaps between its marks, so its centre is a mean and needn't be a level. Weight in a distant band can pull a mark far out, and the centre too.", "Densities of states are of both spins, and are converged to about 5%, except beside narrow peaks and in dips. Those at the Fermi level are averaged over about 0.1 eV, so beside a steep edge they take in its tail.", "The d shell of Y is wide enough to take in part of the neighbours' states, so its weight in the filled states and at the Fermi level can be too high."], "caution": "Some of these results are doubtful; see the notes after them.", "structure": {"cell": {"a": 4.871, "c": 9.362}, "sites": [["Y", "2d", "1/3", "2/3", 0.2177], ["Mg", "1a", 0, 0, 0], ["Mg", "2d", "1/3", "2/3", 0.5783], ["Ag", "2c", 0, 0, 0.3546], ["Ag", "2d", "1/3", "2/3", 0.9015]], "relaxed_in": "r²SCAN", "starting_structure": "a calculated one from the Alexandria database"}, "values": {"filled_shells": {"Y 4d": {"electrons_per_atom": 2.5, "centre_eV": -1.81, "lower_mark_eV": -5.3, "upper_mark_eV": -0.2}, "Ag 4d": {"electrons_per_atom": 9.8, "centre_eV": -5.16, "lower_mark_eV": -5.7, "upper_mark_eV": -4.5}}, "states_at_the_fermi_level_per_eV_per_atom": 0.61, "mean_states_per_eV_per_atom_in_ranges_from_the_fermi_level": {"−1.5 to 0 eV": 0.46, "−0.3 to 0 eV": 0.56, "0 to 0.3 eV": 0.47, "0 to 1.5 eV": 0.46}, "shares_at_the_fermi_level_percent": {"Y 4d": 53, "Ag 4d": 4, "the rest": 42}, "states_at_the_fermi_level_per_eV_per_atom_of_its_element": {"Y 4d": 1.47, "Ag 4d": 0.058}}, "ground_state": {"method": "r²SCAN", "program": "our DFT code", "energy_above_hull_meV_per_atom": 36, "magnetic_order": "none"}, "notes_on_the_results": {"notes": ["Within 1.5 eV of the Fermi level the density of states, per eV and atom and averaged over about 0.1 eV, is highest (0.64) at −0.35 eV. Within 1.5 eV of the Fermi level it is lowest (0.34) at +0.90 eV.", "The rest of the states lies in shells that aren't named, such as most elements' outer s, or in no orbital, as between the atoms. At the Fermi level it is so large that the named shells are a poor description. Most metals' empty p shells aren't projected on, so their neighbours' counts and shares take in part of that weight."]}, "run_times": {"this_property": ["Our DFT code, r²SCAN single point with density of states (9 atoms, 324 k-points, 1,792-point k-mesh for the density of states): 15 s on 16 vCPUs (AMD EPYC)."]}}